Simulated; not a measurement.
{"formula": "V4GaSnC2", "space_group": "P-6m2", "property": "magnetic ground state among collinear orders", "method": {"name": "r²SCAN", "program": "dft", "known_error": "On metals of V to Ni other than oxides and halides in our tests, it told rightly whether a magnet has a net moment or is an antiferromagnet in 82 of 96, made strong magnets' net moments 14% too large on average, and gave moments to 13 of 22 that have no magnetic order. Its competing phases and elements may have used any of our builds. Put on one zero, their energies agreed within 0.13 meV per atom in nine of ten, but about one magnetic run in fifty ended in another state."}, "notes": ["The moments are spins alone, and a site's is that within a sphere whose radius is about 0.4 of its atom's shortest bond.", "A label such as V1 counts that element's sites, in the structure's order.", "The values with spin–orbit coupling rest on a further run, with no atom moved and the spins started along c. All the others leave it out.", "r²SCAN puts grey tin, the reference for Sn, about 0.1 eV per atom too far below white tin, the metal (against the real difference in Mehl et al., arXiv:2010.07168). So a metal's formation energy can be about 0.1 eV too high for each Sn atom, as our fit to measured intermetallics also finds, with a wide scatter. That changes its energy above the hull only where elemental Sn is a competing phase.", "Plain r²SCAN's moments in the antiferromagnetic metals that we tested were about right where the measured ones are large, but 1 to 2 μB too high where those are about 2 μB or less. Plain r²SCAN also gives moments, small or large, to many metals that have no magnetic order."], "caution": "Some of these results are doubtful; see the notes after them.", "values": {"magnetic_order": "antiferromagnetic", "kind_of_order_is_decided_in_this_method": false, "net_moment_μB_per_formula_unit": 0.0, "site_moments_μB": {"V1": [0.27, -0.27], "V2": [0.05, -0.05]}, "with_spin_orbit": {"sizes_of_spin_moments_μB": {"V": {"from": 0.07, "to": 0.29}}}, "without_it_on_the_same_k_points": {"sizes_of_spin_moments_μB": {"V": {"from": 0.07, "to": 0.3}}}, "list_of_orders": [{"order": "the ground state's order (spins opposed in 2/3 of the V1–V1 pairs at 3.00 Å)", "energy_meV_per_magnetic_atom": -3.0}, {"order": "no moments", "energy_meV_per_magnetic_atom": 0}]}, "structure": {"cell": {"a": 3.005, "c": 12.846}, "sites": [["V", "2g", 0, 0, 0.3249], ["V", "2h", "1/3", "2/3", 0.1604], ["Ga", "1a", 0, 0, 0], ["Sn", "1d", "1/3", "2/3", 0.5], ["C", "2i", "2/3", "1/3", 0.2428]], "relaxed_in": "r²SCAN", "starting_structure": "a calculated one, made by putting other elements into a structure from the Materials Project or the Crystallography Open Database and relaxing it with the learned potential PET-OMat"}, "ground_state": {"method": "r²SCAN", "program": "dft", "energy_above_hull_meV_per_atom": 46}, "notes_on_the_results": {"notes": ["By their coarse meshes of k-points, the list's energies can be several meV off.", "The magnetic order is undecided, since the lowest states are too close to rank with confidence. The values are for one of them. Spins are opposed in 2/3 of the V1–V1 pairs at 3.00 Å. The spins form alternating (100) layers, 2.6 Å apart. DFT often gives a metal weak moments that the real one lacks, so this one's may not be real.", "This is the lowest state found from nine collinear starts. The list's distances and energies, per magnetic atom, are from rougher runs with fewer k-points, on the structure relaxed from parallel spins. With the full k-points, and relaxed only where that promised a gain, this state lies 1.0 meV per magnetic atom below the state without moments. Relaxing this order promised next to no gain, so its structure is the one to which the parallel start relaxed. The atoms that count as magnetic here are half of the V."]}}